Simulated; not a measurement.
{"formula": "Cu2HfS3", "space_group": "P2_1/m", "property": "refractive index and optical absorption", "method": {"name": "r²SCAN+rVV10 by independent particles, moved to HSE06's gap, without excitons, local fields, phonons or spin–orbit coupling", "program": "dft", "known_error": "In our tests on 54 crystals with direct gaps over 1.2 eV, it missed the refractive index measured below the gap by 3% on average, while Abbe numbers were about a quarter too high, and absorption near the edge was often only half the measured."}, "notes": ["Local fields would lower the index and the absorption most for light polarised perpendicular to its layers. In our tests on four layered semiconductors, that index less the one within the layers was 0.2 to 0.6 too high, so a large birefringence may be half the real one, and a small one many times too small or of the wrong sign.", "The onsets share the error of HSE06's gap. In our tests on nine compounds of Cu with an early transition metal, HSE06 was usually too wide, by 0.3 eV on average, and in two such oxides of Ag it was within 0.25.", "Coordinates of k are in the reciprocal axes of the conventional cell.", "The remaining notes are on the crystal's structure and ground state.", "r²SCAN+rVV10 puts Cu's and Ag's filled d levels too high, so such a compound's gap is typically 0.6 to 1.1 eV too narrow, and can close."], "caution": "Some of these results are doubtful; see the notes after them.", "values": {"refractive_index_at_long_wavelengths": 2.8, "electronic_permittivity": 7.85, "refractive_index_at_589_nm": 3.16, "refractive_index_at_589_nm_by_polarisation": {"at 33° from a": 2.79, "along b": 3.23, "at 41° from c": 3.44}, "birefringence_at_long_wavelengths": 0.464, "birefringence_at_589_nm": 0.647, "abbe_number": null, "onset_of_direct_absorption_at_1_per_μm_eV": 1.54, "onset_above_band_gap_eV": 0.05, "onset_of_direct_absorption_at_10_per_μm_eV": 2.35, "direct_absorption_at_589_nm_per_μm": 0.8, "efficiency_of_an_ideal_solar_cell_0.5_μm_thick_by_direct_absorption_percent": 27.1}, "structure": {"cell": {"a": 6.65, "b": 3.616, "c": 9.596, "beta": 98.03}, "sites": [["Cu", "2e", 0.0789, 0.25, 0.4152], ["Cu", "2e", 0.5926, 0.25, 0.08], ["Hf", "2e", 0.2455, 0.25, 0.7043], ["S", "2e", 0.575, 0.25, 0.8349], ["S", "2e", 0.727, 0.25, 0.4915], ["S", "2e", 0.9363, 0.25, 0.1788]], "relaxed_in": "r²SCAN+rVV10", "starting_structure": "a calculated one from the Alexandria database"}, "ground_state": {"method": "r²SCAN+rVV10", "program": "dft", "energy_above_hull_meV_per_atom": 93, "magnetic_order": "none"}, "notes_on_the_results": {"notes": ["Every transition is moved up by 0.69 eV, which makes the least direct gap 1.53 eV, as in HSE06. The band gap in HSE06 is 1.49 eV, and without phonons nothing is absorbed between the two.", "The transition across r²SCAN+rVV10's least direct gap, at a point near k = (0.19, 0, −0.41), is weak: its Kane energy 2|p|²/m is 0.13 eV, as a mean over polarisations. The first transition at that point whose mean Kane energy is 1 eV or more lies 2.26 eV higher.", "Some polarisation reaches 1 per μm at 1.53 eV, and at 2.23 eV all of them do, a spread of 0.70 eV. The first polarisation lies along b and the last at 18° from a, 90° apart. In between, the strongest absorption falls back to 1.2 per μm, at 2.06 eV.", "Up to 9 eV, the mean ε₂, smoothed by 0.1 eV, has peaks of 1.0 at 1.7 eV, 3.2 at 2.5 eV, 9.8 at 3.8 eV and 7.2 at 7.6 eV.", "Light of 589 nm lies above the direct gap, so the index there is the real part of a complex one, which we haven't tested and which can change fast with the wavelength. The mean index rises by 0.0824 from 656 to 486 nm, for an Abbe number of 26.3, which doesn't count, since the crystal absorbs at or near those wavelengths.", "Sunlight (AM1.5G) offers 29.4 mA/cm² above the band gap of 1.49 eV, of which a film 500 nm thick on a mirror, with no reflection at its front, absorbs 24.8. With only the radiative loss of a perfect absorber with that gap, a film's efficiency would be 27.1%.", "The remaining notes are on the crystal's structure and ground state.", "Another structure of this formula, one built by analogy with a form of Tl₂ZrS₃, in space group P2_1/m too but with its atoms arranged differently, lies 91 meV per atom below the crystal."]}, "run_times": {"this_property": ["HSE06 single point with band energies (12 atoms, 72 k-points, bands at 3 k-points): 36 s on 16 vCPUs (AMD EPYC).", "r²SCAN+rVV10 single point with independent-particle optics (12 atoms, 144 k-points, 72-point k-mesh for the optics, 137 bands, k·p interpolation between the k-points): 33 s on 16 vCPUs (AMD EPYC).", "r²SCAN+rVV10 single point with independent-particle optics (12 atoms, 144 k-points, 1 k-point for the optics, 28 empty bands): 22 s on 16 vCPUs (AMD EPYC).", "Together these used 24 vCPU-minutes."]}}